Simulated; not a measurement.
{"formula": "TlHg2TcCl8", "space_group": "P-1", "property": "band gap", "method": {"name": "HSE06, without phonons or spin–orbit coupling", "program": "dft", "known_error": "In our one test on a magnet of a 4d or 5d metal HSE06's gap was about 2 eV wider than the measured one, and in 44 magnetic insulators of 3d metals it missed by 0.7 eV on average."}, "notes": ["Whether the gap is direct is judged in the zone of the magnetic cell, which is twice as large as the crystal's primitive cell and folds its bands.", "Spin–orbit coupling, which is left out, may change this gap.", "The remaining notes are on the crystal's structure and ground state.", "r²SCAN+rVV10 can choose the wrong magnetic order, or give one to a crystal that really has none."], "caution": "The crystal's structure or ground state is in some doubt; see the notes after the results.", "structure": {"cell": {"a": 5.943, "b": 6.924, "c": 8.565, "alpha": 93.13, "beta": 85.59, "gamma": 118.39}, "sites": [["Tl", "1a", 0, 0, 0], ["Hg", "2i", 0.4504, 0.4841, 0.7571], ["Tc", "1b", 0, 0, 0.5], ["Cl", "2i", 0.0681, 0.79, 0.2925], ["Cl", "2i", -0.0191, 0.7427, 0.6795], ["Cl", "2i", 0.4426, 0.2215, 0.5362], ["Cl", "2i", 0.3939, 0.6991, 0.9762]], "relaxed_in": "r²SCAN+rVV10", "starting_structure": "a calculated one from the Alexandria database"}, "values": {"band_gap_eV": 1.95, "gap_type": "indirect, but nearly direct", "least_direct_gap_eV": 1.97, "band_gap_with_spin_orbit_eV": null}, "ground_state": {"method": "r²SCAN+rVV10", "program": "dft", "energy_above_hull_meV_per_atom": 68, "band_gap_eV": 0.88, "band_gap_with_spin_orbit_eV": 0.88, "magnetic_order": "antiferromagnetic"}, "notes_on_the_results": {"notes": ["HSE06 with spin–orbit coupling isn't set up here for magnets. The change that the coupling makes in r²SCAN+rVV10 would leave a gap of 1.95 eV, but what it does to this partly filled shell there needn't hold in HSE06.", "The remaining notes are on the crystal's structure and ground state.", "The crystal's relaxation moved far from the starting structure."]}, "run_times": {"this_property": ["HSE06 single point with band energies (24 atoms, 12 k-points, bands at 7 k-points, spin-polarised): 2.7 min on 32 vCPUs (Intel Xeon)."]}}